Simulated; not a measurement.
{"formula": "Ba4TeSe3", "space_group": "Pmmm", "property": "shifts of the vibrations at Γ with pressure", "method": {"name": "harmonic modes at Γ, from force constants by displacements in r²SCAN+rVV10, in cells with 2% less and more volume, with the shape and atoms relaxed", "program": "The DFT code, with our own scripts for the modes and their slopes", "known_error": "In our tests on 14 insulators without moments, half of 62 measured slopes, all under 10 cm⁻¹ per GPa, were met within 0.4, and nine in ten within 1.1."}, "notes": ["A Grüneisen parameter is −d ln ν/d ln V, and a slope is that times the frequency over the bulk modulus, both at zero pressure and 0 K.", "Under 50 cm⁻¹ neither a Grüneisen parameter nor a slope counts as a value, since a small error in the forces can change them much.", "In our tests, two codes' Grüneisen parameters differed by up to 0.15 for lines above 170 cm⁻¹, and mostly by up to 0.4 for those from 90 to 150, and none under 90 was compared. For a line near 90 cm⁻¹ that pressure softens fast, they were −5.9 and −4.4.", "Polar modes are taken at their transverse frequencies.", "The values leave out spin–orbit coupling.", "The remaining notes are on the crystal's structure and ground state.", "The gap in r²SCAN+rVV10 is typically 20 to 30% too narrow, by our tests.", "With spin–orbit coupling a gap in r²SCAN+rVV10 is usually too narrow, so it needn't be nearer the real one than the gap without."], "structure": {"cell": {"a": 4.738, "b": 6.729, "c": 9.503}, "sites": [["Ba", "1a", 0, 0, 0], ["Ba", "1c", 0, 0, 0.5], ["Ba", "2t", 0.5, 0.5, 0.2625], ["Te", "1e", 0, 0.5, 0], ["Se", "1g", 0, 0.5, 0.5], ["Se", "2s", 0.5, 0, 0.253]], "relaxed_in": "r²SCAN+rVV10", "starting_structure": "a calculated one from the Open Quantum Materials Database"}, "values": {"highest_mode_slope_cm-1_per_GPa": 6.9, "highest_mode_gruneisen_parameter": 1.9, "least_gruneisen_parameter_of_modes_from_50_cm-1": -0.4, "modes": [{"frequency_cm-1": 48, "symmetry": "B3u", "allowed_in": "infrared", "gruneisen_parameter": null, "slope_cm-1_per_GPa": null, "kinetic_energy_and_motion": "Ba 63%, Te 19%, Se 18%"}, {"frequency_cm-1": 50, "symmetry": "B1u", "allowed_in": "infrared", "gruneisen_parameter": null, "slope_cm-1_per_GPa": null, "kinetic_energy_and_motion": "Ba 60%, Se 22%, Te 18%"}, {"frequency_cm-1": 54, "symmetry": "B2u", "allowed_in": "infrared", "gruneisen_parameter": -0.4, "slope_cm-1_per_GPa": -0.6, "kinetic_energy_and_motion": "Ba 56%, Te 33%"}, {"frequency_cm-1": 57, "symmetry": "B3g", "allowed_in": "Raman", "gruneisen_parameter": -0.2, "slope_cm-1_per_GPa": -0.4, "kinetic_energy_and_motion": "Ba 75%, Se 25%"}, {"frequency_cm-1": 66, "symmetry": "B3u", "allowed_in": "infrared", "gruneisen_parameter": 2.3, "slope_cm-1_per_GPa": 3.9, "kinetic_energy_and_motion": "Ba 94%"}, {"frequency_cm-1": 81, "symmetry": "B2g", "allowed_in": "Raman", "gruneisen_parameter": 2.1, "slope_cm-1_per_GPa": 4.6, "kinetic_energy_and_motion": "Ba 94%"}, {"frequency_cm-1": 83, "symmetry": "B2u", "allowed_in": "infrared", "gruneisen_parameter": 0.3, "slope_cm-1_per_GPa": 0.7, "kinetic_energy_and_motion": "Ba 75%, Se 19%"}, {"frequency_cm-1": 96, "symmetry": "B3u", "allowed_in": "infrared", "gruneisen_parameter": 1.6, "slope_cm-1_per_GPa": 4.0, "kinetic_energy_and_motion": "Te 58%, Se 24%, Ba 18%; stretches Ba–Te"}, {"frequency_cm-1": 96, "symmetry": "B1u", "allowed_in": "infrared", "gruneisen_parameter": 2.1, "slope_cm-1_per_GPa": 5.2, "kinetic_energy_and_motion": "Ba 65%, Se 31%; stretches Ba–Se"}, {"frequency_cm-1": 98, "symmetry": "B2u", "allowed_in": "infrared", "gruneisen_parameter": 2.2, "slope_cm-1_per_GPa": 5.7, "kinetic_energy_and_motion": "Se 67%, Ba 32%; stretches Ba–Se"}, {"frequency_cm-1": 99, "symmetry": "B2g", "allowed_in": "Raman", "gruneisen_parameter": 1.7, "slope_cm-1_per_GPa": 4.5, "kinetic_energy_and_motion": "Se 94%; stretches Ba–Se"}, {"frequency_cm-1": 102, "symmetry": "B3u", "allowed_in": "infrared", "gruneisen_parameter": 2.4, "slope_cm-1_per_GPa": 6.3, "kinetic_energy_and_motion": "Se 60%, Ba 35%; stretches Ba–Se"}, {"frequency_cm-1": 102, "symmetry": "B3g", "allowed_in": "Raman", "gruneisen_parameter": 2.6, "slope_cm-1_per_GPa": 6.9, "kinetic_energy_and_motion": "Se 75%, Ba 25%; stretches Ba–Se"}, {"frequency_cm-1": 103, "symmetry": "B1u", "allowed_in": "infrared", "gruneisen_parameter": 1.9, "slope_cm-1_per_GPa": 5.2, "kinetic_energy_and_motion": "Ba 43%, Se 42%; stretches Ba–Se"}, {"frequency_cm-1": 106, "symmetry": "Ag", "allowed_in": "Raman", "gruneisen_parameter": 1.6, "slope_cm-1_per_GPa": 4.5, "kinetic_energy_and_motion": "Ba 64%, Se 36%"}, {"frequency_cm-1": 107, "symmetry": "B2u", "allowed_in": "infrared", "gruneisen_parameter": 2.4, "slope_cm-1_per_GPa": 6.7, "kinetic_energy_and_motion": "Se 77%, Ba 23%; stretches Ba–Se"}, {"frequency_cm-1": 114, "symmetry": "B1u", "allowed_in": "infrared", "gruneisen_parameter": 1.8, "slope_cm-1_per_GPa": 5.3, "kinetic_energy_and_motion": "Ba 50%, Te 44%; stretches Ba–Te"}, {"frequency_cm-1": 123, "symmetry": "B3u", "allowed_in": "infrared", "gruneisen_parameter": 2.1, "slope_cm-1_per_GPa": 6.6, "kinetic_energy_and_motion": "Se 67%, Ba 30%; stretches Ba–Se"}, {"frequency_cm-1": 131, "symmetry": "B1u", "allowed_in": "infrared", "gruneisen_parameter": 1.2, "slope_cm-1_per_GPa": 4.2, "kinetic_energy_and_motion": "Se 73%, Ba 21%; stretches Ba–Se"}, {"frequency_cm-1": 136, "symmetry": "Ag", "allowed_in": "Raman", "gruneisen_parameter": 0.9, "slope_cm-1_per_GPa": 3.4, "kinetic_energy_and_motion": "Se 64%, Ba 36%"}, {"frequency_cm-1": 136, "symmetry": "B2u", "allowed_in": "infrared", "gruneisen_parameter": 1.9, "slope_cm-1_per_GPa": 6.9, "kinetic_energy_and_motion": "Ba 54%, Te 46%; stretches Ba–Te"}], "bulk_modulus_GPa": 38, "percent_change_of_axes_for_1_percent_of_volume": {"a": 0.33, "b": 0.34, "c": 0.33}}, "ground_state": {"method": "r²SCAN+rVV10", "program": "dft", "energy_above_hull_meV_per_atom": 19, "magnetic_order": "none"}, "notes_on_the_results": {"notes": ["A separate calculation of its harmonic spectrum, by frozen waves, found no imaginary mode at its own wavevectors."]}, "run_times": {"this_property": ["r²SCAN+rVV10 relaxation in a fixed cell, 6 runs (8 atoms, 120 k-points): from 8 s (1 step) to 15 s (3 steps) on 16 vCPUs (AMD EPYC), summing to 63 s.", "r²SCAN+rVV10 finite-difference Γ-point phonons with their ground state, 3 runs (8 atoms, 48 k-points): 35 to 54 s each on 16 vCPUs, summing to 2.4 min.", "Together these used 54 vCPU-minutes."]}}